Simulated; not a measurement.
{"formula": "LaZn2Al2", "space_group": "I4/mmm", "property": "surface energy and work function", "of": {"face": "(0 0 1)", "terminations": ["La, with Zn at 1.24 Å beneath it as cut", "Zn, with 2 Al at 1.50 Å beneath it as cut"]}, "method": {"name": "r²SCAN on a slab", "program": "dft", "known_error": "In our r²SCAN tests, work functions were 0.2 eV too low on average and up to 0.7 (37 faces of 16 crystals), and five elements' mean surface energies within 21% of measurement; compounds' are untested."}, "notes": ["The surface stress is rough: in our test on one face of a metal, it went from 0.8 to 1.9 N/m with the mesh and the thickness.", "The cut breaks 22.2 La–Al (3.47 Å), 22.2 La–Zn (3.25 Å) and 5.5 Zn–Zn (2.49 Å) bonds per nm², for the two new faces together.", "The slab's two sides differ, so its energy and stress are their means, and any pair of numbers is in the order of the terminations.", "The slab is bare and stoichiometric. A learned potential (PET-OMat) chose its cut and starting positions, from which r²SCAN relaxed it, with its middle held. A reconstruction may have been missed, and no other thickness was tried."], "structure": {"cell": {"a": 4.245, "c": 10.96}, "sites": [["La", "2a", 0, 0, 0], ["Zn", "4e", 0, 0, 0.3866], ["Al", "4d", 0, 0.5, 0.25]], "relaxed_in": "r²SCAN", "starting_structure": "a measured one from the Crystallography Open Database", "slab": {"atoms": 15, "thickness_A": 16.4, "surface_cell": {"a": 4.25, "b": 4.25, "gamma": 90.0}}}, "values": {"mean_surface_energy_J_per_m2": 1.46, "work_function_eV": [2.48, 4.1], "mean_tensile_surface_stress_averaged_over_directions_N_per_m": 0.5, "outer_atoms_move_out_from_slab_middle_A": [{"La": -0.26}, {"Zn": -0.12}]}, "ground_state": {"method": "r²SCAN", "program": "dft", "energy_above_hull_meV_per_atom": 0, "magnetic_order": "none"}, "notes_on_the_results": {"notes": ["Another cut of this face gives 1.58 J/m²."]}, "run_times": {"this_property": ["The learned potential PET-OMat, first guess at the structure, which DFT may not use (5 atoms): 12 s on 4 vCPUs (Intel Xeon).", "The learned potential PET-OMat, screening and relaxations of candidate slabs, 3 runs (at most 112 atoms): from 28 s (1 face) to 2.2 min (12 faces) on 16 vCPUs, summing to 3.2 min.", "r²SCAN relaxation in a fixed cell (30 atoms, 36 k-points, cell with vacuum, 4 steps): 93 s on 4 vCPUs (Intel Xeon 6975P-C).", "r²SCAN relaxation in a fixed cell, 4 runs (cell with vacuum): from 14 s (15 atoms, 81 k-points, 4 steps) to 50 s (40 atoms, 36 k-points, 5 steps) on 16 vCPUs (AMD EPYC), summing to 2.1 min.", "r²SCAN single point, 6 runs: from 17 s (10 atoms, 972 k-points) to 35 s (40 atoms, 65 k-points, cell with vacuum) on 16 vCPUs (AMD EPYC), summing to 2.7 min.", "r²SCAN single point, 4 runs: from 30 s (5 atoms, 2,025 k-points) to 44 s (5 atoms, 2,873 k-points) on 4 vCPUs (AMD EPYC), summing to 2.4 min.", "Together these used 2.4 vCPU-hours.", "These runs were for 5 cuts of its faces together."]}}